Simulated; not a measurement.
{"formula": "V3Cr3Ge2", "space_group": "R32", "property": "relaxed structure and formation energy", "method": {"name": "r²SCAN", "program": "dft", "known_error": "On magnetic metals in our tests, it missed measured formation enthalpies by 0.08 eV per atom and volumes by 2% on average. Its competing phases and elements may have used any of our builds. Put on one zero, their energies agreed within 0.13 meV per atom in nine of ten, but about one magnetic run in fifty ended in another state."}, "notes": ["A learned potential took the relaxation's first steps, and DFT finished it. No distortion of lower symmetry was looked for, except any that an order of spins or orbitals brings, so the crystal may be unstable against one.", "The hull is built from a list of measured and predicted phases of these elements, in the same method. Most of those were relaxed by a learned potential and then loosely by DFT, which in a few left the potential's cell as it was.", "In our tests the cohesive energies of 22 transition metals missed by 0.4 eV per atom on average, and a compound carries its elements' errors in proportion.", "The states at the Fermi level are averaged over about 0.1 eV.", "The formation energy is relative to bcc V, antiferromagnetic bcc Cr and diamond Ge.", "Our list of phases has no other structure of this formula, so none was compared.", "r²SCAN puts the magnetic metals Cr, Fe and Co too low in energy beside many of their compounds, so one that has been made can seem unstable, most of all where that element is among its competing phases. In our tests, the formation energies of CoSb, Co₂P, Zr₂Co, HfCo₂, FeGe, FeSi and Cr₃Si lay about 0.1 to 0.2 eV per atom above measured ones, but those of Pt's alloys with Cr or Fe (CrPt₃, FePt, FePt₃ and Fe₃Pt) lay about as far below."], "caution": "Some of these results are doubtful; see the notes after them.", "structure": {"cell": {"a": 6.563, "c": 8.074}, "sites": [["V", "9d", 0.751, 0, 0], ["Cr", "9e", 0.2505, 0, 0.5], ["Ge", "6c", 0, 0, 0.2522]], "relaxed_in": "r²SCAN", "before_relaxation": {"source": "a calculated one, made by putting other elements into a structure from the Materials Project or the Crystallography Open Database and relaxing it with the learned potential PET-OMat", "space_group": "R32", "cell": {"a": 6.593, "c": 8.089}, "sites": [["V", "9d", 0.7488, 0, 0], ["Cr", "9e", 0.2497, 0, 0.5], ["Ge", "6c", 0, 0, 0.2512]]}}, "values": {"formation_energy_eV_per_atom": -0.214, "energy_above_hull_meV_per_atom": 41, "cohesive_energy_eV_per_atom": 4.24, "band_gap_eV": 0.0, "states_at_fermi_level_per_eV_per_atom": 0.44, "unenhanced_sommerfeld_coefficient_mJ_per_K2_per_mol_of_atoms": 1.04, "density_g_per_cm3": 7.51, "volume_Å3_per_atom": 12.55, "magnetic_order": "ferrimagnetic", "kind_of_order_is_decided_in_this_method": false, "net_moment_μB_per_formula_unit": 0.64, "dimensions_of_bonding": 3, "is_polar": false, "nearest_neighbours_Å": {"V–Cr": 2.32, "Cr–Ge": 2.59}, "neighbours": {"V": "6 Cr (2 at 2.32, 2 at 2.84 and 2 at 2.85 Å), 4 Ge (2 at 2.59 and 2 at 2.61 Å) and 4 V (2 at 2.83 and 2 at 2.86 Å)", "Cr": "6 V (2 at 2.32, 2 at 2.84 and 2 at 2.85 Å), 4 Ge (2 at 2.59 and 2 at 2.60 Å) and 4 Cr at 2.85 Å", "Ge": "6 Cr (3 at 2.59 and 3 at 2.60 Å) and 6 V (3 at 2.59 and 3 at 2.61 Å) [icosahedron]"}, "lowest_mixture_of_other_formulas": [{"formula": "V5Ge3", "space_group": "I4/mcm", "share_of_atoms": 0.5, "formation_energy_eV_per_atom": -0.422, "structure_is_from": "the Materials Project"}, {"formula": "VCr2Ge", "space_group": "Fm-3m", "share_of_atoms": 0.25, "formation_energy_eV_per_atom": -0.179, "structure_is_by_analogy": true}, {"formula": "Cr", "share_of_atoms": 0.25}], "energy_above_that_mixture_meV_per_atom": 41}, "notes_on_the_results": {"notes": ["The relaxed crystal is itself among the listed phases, one from OQMD.", "The magnetic order is undecided, since the lowest states are too close to rank with confidence. DFT often gives a metal weak moments that the real one lacks, so this one's may not be real."]}, "run_times": {"relaxation_and_ground_state": ["The learned potential PET-OMat, first guess at the structure, which DFT may not use (8 atoms): 9 s on 4 vCPUs (Intel Xeon).", "r²SCAN single point, 10 runs (8 atoms): from 10 s (500 k-points, light settings) to 60 s (864 k-points, spin-polarised) on 4 vCPUs (AMD EPYC), summing to 5.5 min.", "r²SCAN single point, 14 runs (spin-polarised): from 9 s (16 atoms, 5×5×5 k-mesh, light settings) to 44 s (8 atoms, 864 k-points) on 16 vCPUs (AMD EPYC), summing to 5.0 min.", "r²SCAN relaxation, 4 runs (8 atoms, 500 k-points): from 8 s (5 steps) to 43 s (spin-polarised, 12 steps) on 16 vCPUs (AMD EPYC), summing to 1.8 min.", "r²SCAN single point (8 atoms, 250 k-points, spin-polarised, light settings): 3.0 min on 4 vCPUs (AMD EPYC).", "r²SCAN single point with band energies (8 atoms, 864 k-points, bands at 213 k-points, spin-polarised): 26 s on 16 vCPUs (AMD EPYC).", "Together these used 2.5 vCPU-hours."]}}